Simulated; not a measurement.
{"formula": "Fe2VO4", "space_group": "C2/m", "property": "magnetic ordering temperature, exchange couplings and magnons", "method": {"name": "r²SCAN linear response, with a classical Monte Carlo", "program": "The DFT code and UppASD 6.0.2", "known_error": "On insulators it came within a fifth of the measured ordering temperature for 10 of 16 in our first test, but within a quarter for only 3 of 11 in a second, where it gave 0.5 to 5 times the measured one."}, "notes": ["These values belong to the calculated collinear order, which may well not be the real one, and another order would have others.", "The spins are turned slightly, with all the electrons free to relax, and the energy is mapped on E = −Σ J e·e over pairs of unit vectors, so a positive J favours parallel spins.", "The response is on a k-mesh of 600 points, with 152 empty bands and a smearing of 0.1 eV.", "The response leaves out the U with which the crystal was relaxed.", "The Curie–Weiss temperature is much rougher than an ordering temperature, and can have the wrong sign where couplings compete.", "An element's sites are numbered as they come in the structure.", "The remaining notes are on the crystal's structure and ground state.", "In our tests on oxides, the gap in r²SCAN with a U missed measured ones by 0.5 eV on average, and was about as often too wide as too narrow.", "r²SCAN+U can choose the wrong magnetic order, or give one to a crystal that really has none.", "With a U, an order of the d orbitals can distort a crystal far more than it really does."], "structure": {"cell": {"a": 10.374, "b": 5.963, "c": 5.896, "beta": 124.36}, "sites": [["Fe", "2a", 0, 0, 0], ["Fe", "2c", 0, 0, 0.5], ["Fe", "4i", 0.3829, 0, 0.6314], ["V", "4e", 0.25, 0.25, 0], ["O", "4i", 0.2514, 0, 0.2387], ["O", "4i", 0.252, 0, 0.7732], ["O", "8j", 0.0146, 0.246, 0.7644]], "relaxed_in": "r²SCAN+U (U = 2.5 eV on Fe and 1 eV on V)", "starting_structure": "a calculated one from the Materials Project"}, "values": {"curie_temperature_K": null}, "ground_state": {"method": "r²SCAN+U", "program": "dft", "energy_above_hull_meV_per_atom": 7, "magnetic_order": "ferrimagnetic"}, "notes_on_the_results": {"notes": ["Since this calculation closes the gap, none of the figures below is given as a value.", "In this calculation it is a metal, although the ground state has a gap, so what follows are a metal's couplings and may be far from the insulator's. Its spins are Fe2 4.16, Fe1 4.16, Fe3 4.35 and V 1.99 μB, with what they induce around them.", "The chief couplings in meV, each with the first atom's number of such neighbours and how their spins lie: Fe2–Fe1 +20.8 (2 at 2.95 Å, parallel); V–V +8.9 (2 at 2.98 Å, parallel); Fe1–V −26.8 (4 at 2.99 Å, parallel); Fe2–V −25.0 (4 at 3.00 Å, parallel); Fe2–Fe3 −19.6 (4 at 3.47 Å, opposed); Fe1–Fe3 −20.9 (4 at 3.48 Å, opposed); Fe3–V −46.1 (2 at 3.49 Å, opposed), −23.9 (4 at 3.49 Å, opposed). They are chosen by strength, number and nearness, and the strongest left out is Fe1–Fe3 −18.5 (2 at 3.60 Å, opposed).", "All of one atom's couplings add up to: Fe2 +54.1, Fe1 +63.8, Fe3 +304, V +109 meV. In such a sum each counts as positive where it favours this order. The model fades them out between 7 and 14 Å, and each sum is of the faded ones, though the chief couplings are given whole. In the model, parallel spins lie 198 meV per spin above this order, with the structure held.", "Cooled in UppASD, the model ends in a spiral or canted state, 4.3 meV per spin below this order. That gain is 5.2% of the cooled state's energy. In that state the Fe1–V pairs at 2.99 Å that are parallel in this order have a mean cosine of +0.08, and the Fe2–V pairs at 3.00 Å that are parallel in this order have a mean cosine of +0.03.", "In a classical Monte Carlo (UppASD) the cooled state orders at 511 K, against 769 K in mean field. That state isn't the collinear order that was calculated. Couplings from small turns may not hold so far from the calculated order, so they suggest only that turning some spins would lower it. The Curie–Weiss temperature is −760 K. In a ferrimagnet the Curie–Weiss temperature describes only the susceptibility far above the transition, and says little about the transition itself.", "The remaining notes are on the crystal's structure and ground state.", "The crystal's structure is within 0.1 Å of space group Imma.", "The crystal's relaxation began in space group Imma with 14 atoms in the primitive cell, and didn't keep that symmetry."]}, "run_times": {"this_property": ["r²SCAN single point (14 atoms, 120 k-points, spin-polarised, light settings): 80 s on 4 vCPUs (AMD EPYC).", "r²SCAN single point with exchange couplings (14 atoms, 600 k-points, spin-polarised): 2.0 h on 16 vCPUs (AMD EPYC).", "UppASD, classical Heisenberg Monte Carlo temperature scan with the model's ground state (6 spins and 1,428 couplings per cell, supercells of some thousands of spins): 33 s on 16 vCPUs (AMD EPYC).", "Together these used 32 vCPU-hours."]}}